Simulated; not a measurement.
{"formula": "SbF3", "space_group": "Pnma", "property": "lattice thermal conductivity", "of": {"temperature_K": 300}, "method": {"name": "the phonons' Boltzmann equation with three-phonon, four-phonon and isotope scattering, and wave-like tunnelling between branches, on forces from r²SCAN+rVV10", "program": "The DFT code, phono3py 4.13 and FourPhonon 1.3, with our own scripts for the force constants", "known_error": "In our tests near 300 K, some in PBEsol, crystals that were too anharmonic for this method or had imaginary modes came out at 0.3 to 4 times the measured value."}, "notes": ["An element's sites are numbered in the order in which the structure lists them.", "Wavevectors q are in the reciprocal axes of the conventional cell.", "The values leave out spin–orbit coupling.", "The remaining notes are on the crystal's structure and ground state.", "The gap of a halide in r²SCAN+rVV10 is typically 25 to 35% too narrow, by our tests."], "caution": "Some of these results are doubtful; see the notes after them.", "values": {"conductivity_W_per_m_K": null}, "structure": {"cell": {"a": 7.604, "b": 7.364, "c": 4.358}, "sites": [["Sb", "4c", 0.0534, 0.25, 0.0469], ["F", "4c", 0.4866, 0.25, 0.8943], ["F", "8d", 0.1411, 0.5734, 0.9046]], "relaxed_in": "r²SCAN+rVV10", "starting_structure": "a guess, made by putting other elements into another crystal's structure, and relaxing or resizing it with learned potentials"}, "ground_state": {"method": "r²SCAN+rVV10", "program": "dft", "energy_above_hull_meV_per_atom": 5, "magnetic_order": "none"}, "notes_on_the_results": {"notes": ["The conductivity isn't settled, since at 300 K the calculated widths of its phonons are on average 12.3% of their frequencies, and we trust this perturbation theory only up to 8%. The fitted force constants give no imaginary phonon.", "Much of the heat would pass by tunnelling between modes, which this method overestimates in a crystal of weakly bound layers, chains or molecules. The solution itself came to 1.08 W/(m K), as a mean over directions. That and the figures below may be far off, and count as no values. In our tests, crystals that were too anharmonic mostly came out at 0.4 to 0.9 times their measured conductivities, but CuI at 4 times. The force constants were fitted to the forces in 86 randomly displaced supercells, with Born charges found by perturbation theory with r²SCAN.", "By direction, the solution came to 0.43 W/(m K) along a, 1.50 along b and 1.30 along c. The lowest isn't settled, since much of it is tunnelling between modes, which this method overestimates across weakly bound layers or chains. The middle principal value, 1.30, may be too high, since 40% of it is tunnelling between modes, which this method overestimates across weakly bound chains or molecules.", "The heat capacity is 2.36 MJ/(m³ K). In displacements as large as classical thermal motion's, the cubic forces are 19% of the harmonic ones. The strongest bonds set that figure, which says little of a loosely held atom. Over all the modes, most of which carry little heat, the phonons' widths are on average 12.3% of their frequencies. Four-phonon collisions make 25% of the scattering of those that carry the heat.", "Half of the heat is carried by phonons below 89 cm⁻¹, and nine tenths below 449, in a spectrum that reaches 584 and whose widest gap runs from 341 to 390. Half is carried by free paths of over 0.82 nm, in modes that hold 12% of the heat capacity. Half is carried by phonons that are faster than 1.7 km/s, and half by those that live longer than 0.42 ps. These medians follow whichever modes still carry the heat, so more scattering can raise them.", "By frequency, in steps of 50 cm⁻¹ from zero, the shares of the heat are 34, 17, 10, 7, 4, 4, 6, 0, 8 and 5%, with 5% above 500. By branch, counted from the lowest at each wavevector, the first 6 carry 11, 11, 10, 3, 3 and 3%, and the other 42 together 60%.", "These are the 8 modes with the largest shares of the heat on this mesh of 539 wavevectors, each with its number of equivalent wavevectors, its frequency, speed and lifetime, and their joint share: branch 3 at q = (1/7, 1/7, 0), ×4, 24 cm⁻¹, 2.8 km/s, 3.5 ps, 0.9%; branch 3 at q = (1/7, 1/7, 1/11), ×8, 31 cm⁻¹, 2.9 km/s, 1.8 ps, 0.9%; branch 2 at q = (0, 1/7, 0), ×2, 10 cm⁻¹, 1.7 km/s, 16 ps, 0.9%; branch 3 at q = (0, 1/7, 1/11), ×4, 30 cm⁻¹, 3.0 km/s, 2.7 ps, 0.8%; branch 1 at q = (1/7, 0, 0), ×2, 9 cm⁻¹, 1.3 km/s, 25 ps, 0.8%; branch 3 at q = (0, 1/7, 0), ×2, 21 cm⁻¹, 3.2 km/s, 3.8 ps, 0.7%; branch 3 at q = (1/7, 0, 0), ×2, 13 cm⁻¹, 2.1 km/s, 8.9 ps, 0.7%; branch 1 at q = (0, 1/7, 0), ×2, 10 cm⁻¹, 1.5 km/s, 16 ps, 0.7%. The modes nearest Γ also stand for the longer waves that the mesh misses, so their shares, and those of the lowest frequencies, depend on the mesh. The four-phonon rates are sampled at random, so the lifetime and share of a mode that is scattered mostly that way can be far off.", "It would be 27% higher without four-phonon scattering, the same with one isotope of each element, and 4% lower by relaxation times, which treat every collision as resisting the flow. Tunnelling between modes gives 40% of it, or 0.44 W/(m K), which is left out of the shares of the heat above. Our own correction for the longest sound waves, which phono3py's mesh samples poorly, gives 3% of the conductivity. In grains of 100 nm, whose walls scatter every phonon, it is 1.06 W/(m K), or 98% as much. That includes 0.44 W/(m K) of tunnelling, which was calculated again with the walls' scattering added to the modes' widths. Of the heat in those grains, tunnelling aside, half is carried below 94 cm⁻¹ and nine tenths below 450, and the lowest three branches carry 31%. Tunnelling isn't calculated again for the mean values without four-phonon scattering and with one isotope of each element, but is held at 0.44 W/(m K).", "By the fitted force constants, the lowest optical mode at Γ is 41 cm⁻¹, moving the atoms mostly along b, with 82% of its kinetic energy on Sb and 18% on F; and the lowest mode of the waves that double the cell, at q = (1/2, 0, 1/2), is 9 cm⁻¹, with 89% of its kinetic energy on F (45% on F2 and 44% on F1) and 11% on Sb. Under 40 cm⁻¹ the fit can be off by tens of cm⁻¹, and can hide a weak instability. A mode can be low because its atoms are heavy, so these shares needn't show which atom is held most loosely.", "At 300 K its phonons are strongly damped. Heat then also shifts their frequencies, which is left out, and can change the value by a third or more.", "A separate calculation of its harmonic spectrum, by frozen waves, found no imaginary mode at its own wavevectors.", "The remaining notes are on the crystal's structure and ground state.", "The crystal's relaxation moved far from the starting structure.", "The crystal lies 5 meV per atom above another structure of this formula, a measured one (COD 1527327) in space group Ama2."]}, "run_times": {"this_property": ["Drawing of randomly displaced supercells: 2 s on 4 vCPUs (Intel Xeon).", "r²SCAN+rVV10 single point, 90 runs: from 5 s (48 atoms, 8 k-points) to 34 s (80 atoms, 2×2×2 k-mesh) on 16 vCPUs, summing to 17 min.", "r²SCAN DFPT permittivity and Born charges with their ground state (16 atoms, 54 k-points, further k-points of its own for the field's response): 10 s on 16 vCPUs (AMD EPYC).", "phono3py and FourPhonon, phonon Boltzmann transport with three-phonon scattering and randomly sampled four-phonon processes, after a fit of force constants to given forces (16 atoms, 539 three-phonon q-points): 2.9 min on 16 vCPUs (AMD EPYC).", "Together these used 5.4 vCPU-hours."]}}